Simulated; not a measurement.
{"formula": "Ti5Mn4Pd", "space_group": "P4/mmm", "property": "electric field gradients and quadrupole couplings", "method": {"name": "r²SCAN", "program": "our DFT code", "known_error": "In our tests on 74 crystals, none a known magnet or with a U, 83 quadrupole couplings lay typically 10% from the measured ones, but small ones can be far off, and in four salts with nearly degenerate d orbitals Fe's Mössbauer splittings were mostly 1.6 to 3 times too large."}, "notes": ["The gradients are for atoms at rest. Vzz is the tensor's principal value of largest size. A coupling is the size of eQVzz/h, for the isotope's tabulated quadrupole moment Q (Stone, IAEA, INDC(NDS)-0833, 2021). A site's number counts its element's sites in the structure's order.", "The gradient at Pd is what is left of large parts that cancel. In our repeats of gradients over 0.3 × 10²¹ V/m² that passed our other checks, our DFT code's and VASP's sizes differed by over a quarter at 3 of 36 sites of Pd and 12 of 55 of Pt.", "The gradients are those of the magnetic state, whose order, uneven filling of the orbitals or slight distortion can give a site a gradient or an asymmetry that the structure's symmetry forbids. Where it makes a site's atoms differ, the largest is given. An NQR line leaves out the hyperfine field of that order, which would split it.", "The remaining notes are on the crystal's structure and ground state.", "r²SCAN can give a metal moments that are too large, or that the real one lacks, and can choose the wrong order."], "caution": "Some of these results are doubtful; see the notes after them.", "structure": {"cell": {"a": 3.016, "c": 15.242}, "sites": [["Ti", "1a", 0, 0, 0], ["Ti", "2g", 0, 0, 0.2014], ["Ti", "2g", 0, 0, 0.3876], ["Mn", "2h", 0.5, 0.5, 0.0983], ["Mn", "2h", 0.5, 0.5, 0.2996], ["Pd", "1d", 0.5, 0.5, 0.5]], "relaxed_in": "r²SCAN", "starting_structure": "a calculated one from the Open Quantum Materials Database"}, "values": {"sites": {"Ti1": {"Vzz_1e21_V_per_m2": 0.66, "asymmetry": 0.0, "isotope": "49Ti", "quadrupole_coupling_size_MHz": 3.96, "highest_NQR_line_MHz": 0.849}, "Ti2": {"Vzz_1e21_V_per_m2": -0.92, "asymmetry": 0.0, "isotope": "49Ti", "quadrupole_coupling_size_MHz": 5.49, "highest_NQR_line_MHz": 1.18}, "Ti3": {"Vzz_1e21_V_per_m2": 1.44, "asymmetry": 0.0, "isotope": "49Ti", "quadrupole_coupling_size_MHz": 8.59, "highest_NQR_line_MHz": 1.84}, "Mn1": {"Vzz_1e21_V_per_m2": -0.13, "asymmetry": 0.0, "Vzz_axis": "along c", "isotope": "55Mn", "quadrupole_coupling_size_MHz": 1.03, "highest_NQR_line_MHz": 0.309}, "Mn2": {"Vzz_1e21_V_per_m2": 2.02, "asymmetry": 0.0, "Vzz_axis": "along c", "isotope": "55Mn", "quadrupole_coupling_size_MHz": 16.1, "highest_NQR_line_MHz": 4.84}, "Pd": {"Vzz_1e21_V_per_m2": -6.95, "asymmetry": 0.0, "isotope": "105Pd", "quadrupole_coupling_size_MHz": 111, "highest_NQR_line_MHz": 33.3}}}, "ground_state": {"method": "r²SCAN", "program": "our DFT code", "energy_above_hull_meV_per_atom": 0, "magnetic_order": "antiferromagnetic", "kind_of_order_is_decided_in_this_method": false}, "notes_on_the_results": {"notes": ["At Mn1, a coarser mesh of k-points changes the gradient by 25%.", "By Löwdin's projections, Mn1's d orbitals hold 5.91 electrons, and dxy + dx²−y² − (dxz + dyz)/2 − dz² is 0.00, with z along the axis of Vzz; Mn2's d orbitals hold 6.06 electrons, and dxy + dx²−y² − (dxz + dyz)/2 − dz² is −0.04, with z along the axis of Vzz. These counts move charge from anions to cations, so they compare only between sites with like neighbours, and to about 0.03 electron. A positive imbalance makes Vzz more positive, but uneven p orbitals, which aren't counted, often outweigh it.", "At Ti1, Ti2, Ti3 and Pd, a coarser mesh of k-points may change the gradient by up to a quarter, or by 0.04 × 10²¹ V/m² where it is small.", "The remaining notes are on the crystal's structure and ground state.", "The magnetic order is undecided, since the lowest states are too close to rank with confidence."]}, "run_times": {"this_property": ["Our DFT code, r²SCAN single point with electric field gradients, 2 runs (20 atoms, spin-polarised): 2.1 min (324 k-points) and 2.7 min (900 k-points) on 16 vCPUs (AMD EPYC).", "Our DFT code, r²SCAN single point (20 atoms, 338 k-points, spin-polarised): 2.1 min on 16 vCPUs (AMD EPYC).", "Together these used 1.8 vCPU-hours."]}}